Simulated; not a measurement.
{"formula": "CePdAl", "space_group": "P-62m", "property": "orbital make-up of the electronic states", "method": {"name": "r²SCAN, with Löwdin's projections of the states", "program": "our DFT code", "known_error": "In our tests on 61 crystals, our DFT code and VASP agreed within 0.05 eV on a centre and 1 point on a share nine times in ten, but another choice of orbitals often changes a share by 10 to 60% of itself, and typically moves a centre by 0.1 eV, or by 0.3 for an early metal's d and 0.7 for a metal's p."}, "notes": ["Our DFT code projects the states on free atoms' orbitals, made orthogonal by Löwdin's method, and our own script averages over energy, so counts and shares are approximate.", "A shell's centre is the mean energy of the middle 80% of its filled states, over all its element's atoms, and its marks are the means around their 10% and 90% points. Its count includes its share of the bonds, so a formally empty shell has one too.", "Energies are from the Fermi level, and states are counted down to −12 eV, or −17 for Ce 5d and Al 3p. A shell may have gaps between its marks, so its centre is a mean and needn't be a level. Weight in a distant band can pull a mark far out, and the centre too.", "Densities of states are of both spins, and are converged to about 5%, except beside narrow peaks and in dips. Those at the Fermi level are averaged over about 0.1 eV, so beside a steep edge they take in its tail.", "The rest of the states lies in shells that aren't named, such as most elements' outer s, or in no orbital, as between the atoms. Most metals' empty p shells aren't projected on, so their neighbours' counts and shares take in part of that weight.", "The d shell of Ce is wide enough to take in part of the neighbours' states, so its weight in the filled states and at the Fermi level can be too high.", "These states are calculated without spin–orbit coupling, which would split Ce 4f.", "The remaining notes are on the crystal's structure and ground state.", "r²SCAN leaves the 4f electron of trivalent Ce at the Fermi level, which can make an insulator a metal. A partly filled 4f shell has several states in r²SCAN, and a calculation can end in one that is up to 0.1 eV per atom above the lowest.", "r²SCAN can give a metal moments that are too large, or that the real one lacks, and can choose the wrong order."], "caution": "The crystal's structure or ground state is in some doubt; see the notes after the results.", "values": {"filled_shells": {"Ce 5d": {"electrons_per_atom": 2.2, "centre_eV": -2.28, "lower_mark_eV": -4.9, "upper_mark_eV": -0.3}, "Ce 4f": {"electrons_per_atom": 1.2, "centre_eV": -0.25, "lower_mark_eV": -2.0, "upper_mark_eV": -0.1}, "Pd 4d": {"electrons_per_atom": 9.2, "centre_eV": -3.66, "lower_mark_eV": -4.5, "upper_mark_eV": -2.7}, "Al 3p": {"electrons_per_atom": 2.1, "centre_eV": -2.32, "lower_mark_eV": -5.4, "upper_mark_eV": -0.4}}, "states_at_the_fermi_level_per_eV_per_atom": 1.3, "mean_states_per_eV_per_atom_in_ranges_from_the_fermi_level": {"−1.5 to 0 eV": 0.74, "−0.3 to 0 eV": 1.47, "0 to 0.3 eV": 0.78, "0 to 1.5 eV": 1.75}, "shares_at_the_fermi_level_percent": {"Ce 4f": 56, "Ce 5d": 20, "Al 3p": 15, "Pd 4d": 4, "the rest": 5}, "states_at_the_fermi_level_per_eV_per_atom_of_its_element": {"Ce 5d": 0.78, "Ce 4f": 2.19, "Pd 4d": 0.16, "Al 3p": 0.57}}, "structure": {"cell": {"a": 7.194, "c": 4.233}, "sites": [["Ce", "3f", 0.4229, 0, 0], ["Pd", "1a", 0, 0, 0], ["Pd", "2d", "1/3", "2/3", 0.5], ["Al", "3g", 0.7737, 0, 0.5]], "relaxed_in": "r²SCAN", "starting_structure": "a measured one from the Crystallography Open Database"}, "ground_state": {"method": "r²SCAN", "program": "our DFT code", "energy_above_hull_meV_per_atom": 0, "magnetic_order": "ferromagnetic", "kind_of_order_is_decided_in_this_method": false}, "notes_on_the_results": {"notes": ["Within 1.5 eV of the Fermi level the density of states, per eV and atom and averaged over about 0.1 eV, is highest (5.62) at the upper end of that range. Within 1.5 eV of the Fermi level it is lowest (0.22) at −1.30 eV.", "The remaining notes are on the crystal's structure and ground state.", "One structure of this formula that might lie lower, CePdAl (from the Materials Project, space group Pmmn, with 42 atoms in its primitive cell), went uncalculated, so the energy above the hull may be too low.", "The magnetic order is undecided, since the lowest states are too close to rank with confidence."]}, "run_times": {"this_property": ["Our DFT code, r²SCAN single point with density of states, 2 runs (9 atoms, 1,936-point k-mesh for the density of states, spin-polarised): 1.9 min (1,053 k-points) and 2.8 min (324 k-points) on 16 vCPUs (AMD EPYC)."]}}